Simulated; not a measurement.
{"material": "amorphous Ca₅₀Si₅₀ oxide", "nominal_atomic_percent": {"Ca": 20.0, "O": 60.0, "Si": 20.0}, "how_its_cells_were_made": "The learned potential PET-MAD-S 1.6 cooled 6 melts of about 100 atoms (starting temperature 3700 to 4100 K) at 82 to 90 K/ps, with its pressure corrected to DFT's, to 45% of their starting temperature, and then to 300 K in a few ps. VASP, in r²SCAN+rVV10 without spin, then relaxed each glass's atoms and volume at 0 K. Springs kept the hot anions from pairing. So fast a quench leaves more disorder than a real glass has, and the composition may really crystallise or unmix.", "cell": "Number 3 of 6. One cell's values scatter about the glass's.", "atoms_in_the_cell": {"Ca": 20, "O": 60, "Si": 20}, "structure": {"method": "A learned potential's quench, last relaxed in r²SCAN+rVV10 by our DFT code.", "cubic_cell_side_angstrom": 11.027, "positions_angstrom": {"Ca": [[1.18, 10.88, 1.65], [0.88, 5.49, 8.43], [1.76, 7.94, 10.63], [1.54, 5.79, 3.8], [9.34, 9.94, 11.03], [5.95, 10.21, 4.5], [4.58, 10.84, 1.31], [2.53, 9.14, 4.2], [3.94, 1.22, 6.86], [10.32, 3.44, 5.92], [6.83, 0.85, 9.55], [7.93, 7.67, 2.85], [6.59, 7.94, 9.78], [6.59, 2.48, 4.09], [6.07, 4.12, 7.45], [0.73, 4.74, 0.41], [9.48, 10.21, 4.7], [6.58, 4.85, 1.38], [0.81, 1.62, 9.71], [0.89, 9.98, 7.43]], "O": [[10.0, 8.22, 3.46], [0.02, 8.89, 1.01], [2.5, 5.68, 10.13], [7.51, 6.0, 6.74], [4.61, 8.94, 2.64], [8.49, 7.81, 0.28], [4.74, 0.47, 10.14], [5.92, 7.87, 7.44], [10.49, 10.76, 9.12], [4.32, 4.35, 0.55], [5.34, 6.0, 9.86], [7.89, 3.06, 6.03], [8.43, 2.66, 10.86], [6.22, 1.84, 7.56], [7.98, 9.89, 9.07], [10.07, 3.62, 1.69], [6.87, 8.04, 4.92], [5.34, 5.92, 5.65], [8.0, 10.04, 2.93], [10.09, 5.41, 7.18], [8.27, 5.3, 2.78], [1.59, 7.8, 2.65], [1.39, 3.83, 6.8], [3.1, 0.07, 2.95], [10.79, 1.23, 5.68], [1.5, 7.42, 5.48], [5.2, 10.36, 6.66], [8.4, 1.67, 2.31], [8.17, 4.28, 8.62], [2.5, 0.28, 8.6], [8.76, 5.2, 10.92], [2.89, 5.88, 7.19], [10.6, 4.63, 4.08], [4.02, 6.54, 3.4], [0.51, 10.69, 3.74], [9.69, 9.69, 6.88], [7.35, 10.97, 0.54], [10.68, 6.19, 1.97], [2.68, 10.08, 10.95], [2.19, 4.54, 2.05], [3.82, 2.39, 2.24], [1.88, 1.99, 4.14], [4.28, 9.23, 8.95], [10.46, 1.11, 0.68], [8.64, 1.04, 7.8], [7.5, 0.59, 5.38], [8.56, 6.85, 8.94], [10.6, 3.65, 9.66], [10.86, 6.63, 10.23], [6.06, 0.72, 2.72], [3.77, 7.08, 0.74], [4.01, 3.48, 7.21], [1.59, 7.89, 8.16], [2.11, 2.71, 0.18], [4.51, 1.6, 4.7], [3.26, 4.62, 4.93], [6.11, 6.94, 1.72], [3.59, 8.38, 6.46], [2.12, 10.94, 5.76], [5.59, 4.38, 3.46]], "Si": [[4.63, 7.43, 2.12], [7.57, 1.59, 6.65], [3.51, 10.6, 9.65], [8.68, 5.69, 7.79], [4.0, 5.75, 10.72], [3.37, 1.54, 3.58], [3.07, 3.46, 1.26], [9.28, 6.72, 10.45], [0.02, 7.88, 2.31], [9.18, 10.51, 8.14], [7.46, 0.27, 2.1], [2.87, 4.35, 6.53], [9.42, 2.22, 1.16], [1.04, 0.74, 4.85], [9.05, 3.89, 9.95], [4.62, 5.31, 4.29], [9.81, 4.95, 2.74], [2.34, 7.37, 6.82], [4.75, 9.04, 7.38], [6.45, 7.06, 6.09]]}}, "density": {"method": "The volume that VASP's r²SCAN+rVV10 gave after the learned potential's quench.", "known_error": "It was 4% from the measured density (root mean square) in 45 oxide glasses and dense films.", "g_per_cm3": 2.88}, "thermal_conductivity": {"method": "Calculated by the harmonic theory of Allen and Feldman, in r²SCAN+rVV10 without spin, by our plane-wave PAW DFT code. That relaxed the cell's atoms again at its volume, to 0.003 eV/Å, and found its force constants by perturbation theory, at 500 eV and Γ. They were interpolated to 4×4×4 wavevectors, with the long-ranged forces of the Born charges. A mode's diffusivity sums its couplings to the others by the heat flux, and we gave that sum's delta function a Gaussian's standard deviation of 1.2 meV, which is four spacings of the lower half of the modes. The modes have Bose–Einstein statistics, and the structure is frozen at every temperature. Anharmonicity, the long free paths of sound waves, any electrons' heat and a film's interfaces are left out.", "known_error": "It usually reads low, and it failed its check on films. For about 55 bulk oxide glasses at room temperature, it gave a median 0.8 of the measured value, and 0.65 to 1.1 for eight in ten. About a quarter of those were measured as diffusivities, which we multiplied by our own heat capacities. For 19 oxide and nitride films the median was 0.8 too, but that range was 0.5 to 1.6, and it predicted the changes between one laboratory's films no better than assuming none. In–Zn and In–Ga–Zn oxides read 0.45 to 0.75, and no oxide of Hf or Zr could be checked. Other temperatures are nearly unchecked, and the cold values can be much lower still, as Si₃N₄'s was at 100 K.", "at_300_k_w_per_m_k": 0.805, "along_x_y_and_z_at_300_k_w_per_m_k": [0.799, 0.81, 0.806], "by_temperature_w_per_m_k": {"100 K": 0.45, "150 K": 0.604, "200 K": 0.699, "250 K": 0.761, "300 K": 0.805, "400 K": 0.862, "500 K": 0.896, "600 K": 0.918}}, "dielectric_response": {"method": "Perturbation theory in r²SCAN+rVV10 by our DFT code, on a shifted 2×2×2 mesh, with the ions' part from the harmonic modes at Γ. One soft mode can dominate that part in a cell.", "known_error": "These weren't themselves checked against measurements. In 356 oxide cells both constants were a median 2% above those of a method in VASP, whose static constant erred by about 25% against measured oxides. That one was 1.6 to 1.8 times too high for five of nine films with much La or Zr, and only 0.4 to 0.6 of the four highest measured constants, those of Nb₂O₅, SrTa₂O₆, LaLuO₃ and a bismuth borate.", "electronic_dielectric_constant": 2.72, "static_dielectric_constant": 8.45, "mean_born_charges_e": {"Ca": 2.36, "O": -1.79, "Si": 3.02}}, "run_times": ["r²SCAN+rVV10 relaxation, perturbation theory with a field and Allen–Feldman sums in our DFT code (100 atoms): 417 s on 16 vCPUs (AMD EPYC)."]}